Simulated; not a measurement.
{"formula": "In3Te", "space_group": "Imma", "property": "dilute substitutional solute", "of": {"solute": "Mn"}, "method": {"name": "r²SCAN+rVV10 supercell, relaxed in a fixed cell and corrected for its strain", "program": "dft", "known_error": "In pure non-magnetic metals, plain r²SCAN missed 22 measured heats of solution by 0.13 eV on average and up to 0.5, 32 changes of volume by 0.6 Å³ and up to 3.8, with transition metals' the worst, and 18 bindings with a vacancy by 0.07 eV and up to 0.2, and all three heats at saturation were 0.3 to 0.7 eV too high; no compound was checked."}, "notes": ["One atom of Mn took the place of one of In or Te in a supercell of 48 atoms that repeats every 11.4 Å, and the atoms were relaxed in the fixed cell. Each of three unlike sites was calculated.", "An element's sites are numbered in the order in which the structure lists them.", "The values leave out spin–orbit coupling."], "caution": "The crystal's structure or ground state is in some doubt; see the notes after the results.", "values": {"replaces": "In", "site": ["In", "8g", 0.25, 0.0135, 0.25], "heat_of_solution_from_its_element_eV": 0.3, "chemical_potential_of_the_replaced_atom_for_that_heat_from_its_element_eV": 0.0, "heat_of_solution_at_saturation_eV": 0.56, "change_of_volume_Å3_per_solute_atom": -9.6, "solute_moment_μB": 4.2}, "structure": {"cell": {"a": 8.324, "b": 8.37, "c": 6.52}, "sites": [["In", "4e", 0, 0.25, 0.0958], ["In", "8g", 0.25, 0.0135, 0.25], ["Te", "4e", 0, 0.25, 0.6383]], "relaxed_in": "r²SCAN+rVV10", "starting_structure": "a calculated one from the Alexandria database"}, "ground_state": {"method": "r²SCAN+rVV10", "program": "dft", "energy_above_hull_meV_per_atom": 54, "magnetic_order": "none"}, "notes_on_the_results": {"notes": ["Its heat of solution on In2 is 0.30 eV, counted from antiferromagnetic δ-Mn (space group Im-3m, lower in r²SCAN+rVV10 than its usual form). By these energies the host lies above a mixture of other phases, and so can't grow in equilibrium. The conditions that those would set stand in for its growth, with a chemical potential, counted from the element at 0 K, of 0.00 eV for In. The heat would be 0.45 eV on In1 and 0.82 eV on Te. At saturation the heat on In2 is 0.56 eV, with chemical potentials, counted from the elements at 0 K, of −0.26 eV for Mn and 0.00 eV for In, in equilibrium with elemental In, solid In₄Te₃ from the Materials Project and solid MnTe from our own calculations. That heat depends on how stable solid MnTe really is, for which only a predicted structure was used. The higher the heat at saturation, the less dissolves. The host lies 54 meV per atom above its competing phases of other formulas, and is taken as level with them for the chemical potentials, which is a convention: setting them by the host and some of those phases could move a heat by many times that much.", "With the Mn on In2, relaxing moves the nearest atoms: 4 In by 0.21 to 0.56 Å inwards; 2 Te by 0.02 Å outwards. The Mn ends 0.57 Å off the site, and as nearest neighbours has 2 Te at 2.77 Å and 4 In at 2.89 to 3.03 Å. By the cell's stress and the host's bulk modulus, each atom of Mn would shrink the crystal by 9.6 Å³, or 34% of a mean atom's volume. The Mn has a moment of 4.20 μB. A real solute's may fluctuate or be screened, which this calculation can't show, and its size and heat depend on it. The cell has a net moment of 4.20 μB, along the solute's.", "On In1 the Mn would change the volume by −9.1 Å³, ends 1.26 Å off the site, has a moment of 4.09 μB, and has 1 Te at 2.72 Å and 7 In at 2.86 to 3.19 Å. On Te it would change the volume by −17.0 Å³, ends 0.65 Å off the site, has a moment of 4.25 μB, and has 10 In at 2.90 to 3.48 Å.", "No site between the atoms was calculated. Each cell was relaxed again after the Mn had been pushed 0.3 Å off its place, so that no symmetry could hold it. That lowered the cell's energy by 0.17 eV for the lone Mn on In1, and the results above are for that form. A lower form may still have been missed. Zero-point motion and the entropy of vibrations are left out.", "The remaining notes are on the crystal's structure and ground state.", "The crystal's relaxation moved far from the starting structure.", "The crystal's relaxation began in space group Pnma with 16 atoms in the primitive cell, and ended within 0.03 Å of the higher symmetry of space group Imma."]}, "run_times": {"this_property": ["Choice of a supercell: 3 s on 16 vCPUs (AMD EPYC).", "r²SCAN+rVV10 single point (8 atoms, 750 k-points): 32 s on 4 vCPUs (AMD EPYC).", "r²SCAN+rVV10 single point, 14 runs: from 13 s (8 atoms, 750 k-points) to 17 min (48 atoms, 5×5×5 k-mesh, spin-polarised) on 16 vCPUs, summing to 86 min.", "r²SCAN+rVV10 relaxation in a fixed cell, 13 runs (48 atoms, 18 k-points): from 62 s (4 steps) to 10 min (14 steps) on 16 vCPUs, summing to 62 min.", "Together these used 39 vCPU-hours.", "Its runs, timed or not, include those on the perfect crystal, but not any shared ones behind its elements' energies and its competing phases."]}}